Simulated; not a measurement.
{"formula": "Eu2NH", "space_group": "R-3m", "property": "Mössbauer parameters", "of": {"nucleus": "151Eu"}, "method": {"name": "r²SCAN", "program": "dft", "known_error": "In our tests its isomer shifts missed 26 measured ones by 1.3 mm/s on average, of a range of 14."}, "notes": ["The parameters are for atoms at rest. Velocities are for the γ ray of 21.54 keV. The coupling is eQVzz, for the ground level's tabulated quadrupole moment Q of +903 mb (Stone, IAEA, INDC(NDS)-0833, 2021).", "The isomer shift is against EuF₃, from the density at the nucleus by a straight line that is fitted to the measured shifts of 26 sites. It spreads the shifts of Eu(II) about half as widely again as they are measured. For Eu(III) it has held only in oxides and a fluoride. Beside Cl and Br, r²SCAN left that ion partly divalent, and its shift 4 mm/s too low. We haven't compared this nucleus's calculated couplings with measured ones.", "Spin–orbit coupling is left out, which can move the gradients at and beside Eu. In our tests it moved some heavy elements' by next to nothing, and Bi's in Bi₂Se₃ by over half.", "The gradients are those of the magnetic state, whose order, uneven filling of the orbitals or slight distortion can give a site a gradient or an asymmetry that the structure's symmetry forbids.", "In a metal, Eu that is really trivalent or of intermediate valence can come out too nearly divalent, with a shift that is several mm/s too low.", "The remaining notes are on the crystal's structure and ground state.", "r²SCAN can make the volume of a compound of divalent Eu 5% too small.", "r²SCAN can choose the wrong magnetic order in a metal."], "caution": "The crystal's structure or ground state is in some doubt; see the notes after the results.", "values": {"sites": {"Eu": {"isomer_shift_mm_per_s": -6.2, "quadrupole_coupling_mm_per_s": 4.12, "Vzz_1e21_V_per_m2": 3.28, "asymmetry": 0, "Vzz_axis": "along c"}}}, "structure": {"cell": {"a": 3.622, "c": 18.236}, "sites": [["Eu", "6c", 0, 0, 0.2578], ["N", "3a", 0, 0, 0], ["H", "3b", 0, 0, 0.5]], "relaxed_in": "r²SCAN", "starting_structure": "a calculated one, made by putting other elements into a structure from the Materials Project or the Crystallography Open Database and relaxing it with the learned potential PET-OMat"}, "ground_state": {"method": "r²SCAN", "program": "dft", "energy_above_hull_meV_per_atom": 0, "magnetic_order": "ferromagnetic"}, "notes_on_the_results": {"notes": ["No hyperfine field is given, since in our tests at Eu and Gd its contact part was 3 to 8 times the whole measured field.", "The remaining notes are on the crystal's structure and ground state.", "r²SCAN puts europium's filled 4f states too high, which often closes a gap, and then makes its magnetic order unreliable. In that functional the crystal's electrons nearly fill whole bands, so the real one may well be a semiconductor."]}, "run_times": {"this_property": ["r²SCAN single point with electric field gradients, 2 runs (4 atoms, spin-polarised): 44 s (6,250 k-points) and 99 s (16,384 k-points) on 16 vCPUs (Intel Xeon)."]}}